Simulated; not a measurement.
{"formula": "KGaCr2O8", "space_group": "C2/m", "property": "band gap", "method": {"name": "HSE06, without phonons or spin–orbit coupling, but for the values that name the coupling", "program": "dft", "known_error": "We have no test on chromates, and in our tests on 35 oxides of other early transition metals with wide gaps, HSE06 lay 1.0 eV above the measured edge of absorption on average."}, "notes": ["The chromate ion also absorbs light below this gap, by an excitation within the ion, so the gap is no edge of absorption.", "HSE06's band edges were sought on its k-mesh, at points where the ground state's bands lie at or near their edges, and where its own levels pointed to a narrower gap. So a place that symmetry doesn't fix is usually taken from those bands, and is only rough.", "Coordinates of k are in the reciprocal axes of the conventional cell."], "structure": {"cell": {"a": 8.53, "b": 5.441, "c": 7.676, "beta": 95.2}, "sites": [["K", "2a", 0, 0, 0], ["Ga", "2c", 0, 0, 0.5], ["Cr", "4i", 0.3757, 0, 0.7038], ["O", "4i", 0.2288, 0, 0.552], ["O", "4i", 0.3165, 0, 0.8951], ["O", "8j", 0.0162, 0.2485, 0.3181]], "relaxed_in": "r²SCAN", "starting_structure": "a calculated one from the Materials Cloud three-dimensional crystals database, as copied in the data set Massive Atomic Diversity"}, "values": {"band_gap_eV": 3.74, "gap_type": "indirect", "valence_top_at": "zone-boundary point k = (0, 0, 0.5)", "conduction_bottom_at": "near k = (0.99, 0.3, −0.02)", "least_direct_gap_eV": 3.88, "least_direct_gap_at": "zone-boundary point k = (1, 0, 0)", "band_gap_with_spin_orbit_eV": 3.74}, "ground_state": {"method": "r²SCAN", "program": "dft", "energy_above_hull_meV_per_atom": 0, "band_gap_eV": 2.63, "magnetic_order": "none"}, "notes_on_the_results": {"notes": ["Spin–orbit coupling doesn't change the gap in r²SCAN on this structure, and so is taken not to change HSE06's."]}, "run_times": {"this_property": ["HSE06 single point with band energies (12 atoms, 63 k-points, bands at 9 k-points): 21 s on 16 vCPUs (AMD EPYC).", "r²SCAN+SOC single point with band energies (12 atoms, 63 k-points, with a search for the band edges over many further k-points): 13 s on 16 vCPUs (AMD EPYC).", "Together these used 9.1 vCPU-minutes.", "Of these, the runs added for a study of the band edges with spin–orbit coupling (methods run: r²SCAN+SOC) used 3.5 vCPU-minutes.", "A calculation may also rest on runs that weren't added for it."]}}